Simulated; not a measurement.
{"formula": "Nb5Ru6Au", "space_group": "Immm", "property": "plasma frequency and Fermi velocity", "method": {"name": "r²SCAN", "program": "The DFT code and BoltzTraP2 26.3.1", "known_error": "In our tests on 28 metals, its plasma frequencies missed the measured ones by 13% in the median and were mostly too high, most of all in the magnets Fe and FeSn, at 1.7 and 2.6 times the measured."}, "notes": ["BoltzTraP2 interpolated the bands from 3306 irreducible k-points. The sums over the Fermi surface are at 300 K, without spin–orbit coupling. The plasma frequency is Drude's, unscreened. All electrons are taken to have one mean free path λ, which isn't calculated. Correlations that make electrons heavier are left out."], "structure": {"cell": {"a": 4.359, "b": 6.723, "c": 12.879}, "sites": [["Nb", "2a", 0, 0, 0], ["Nb", "4i", 0, 0, 0.3511], ["Nb", "4j", 0.5, 0, 0.1769], ["Ru", "4h", 0, 0.2778, 0.5], ["Ru", "8l", 0, 0.2294, 0.1711], ["Au", "2d", 0.5, 0, 0.5]], "relaxed_in": "r²SCAN", "starting_structure": "a calculated one from the Alexandria database"}, "values": {"plasma_frequency_eV": 2.61, "rms_fermi_velocity_1e5_m_per_s": 2.16, "resistivity_times_mean_free_path_1e-16_ohm_m2": 18.0, "lowest_plasma_frequency_eV": 2.37, "highest_plasma_frequency_eV": 2.79, "resistivity_times_mean_free_path_along_best_axis_1e-16_ohm_m2": 16.1, "resistivity_times_mean_free_path_along_worst_axis_1e-16_ohm_m2": 19.9}, "ground_state": {"method": "r²SCAN", "program": "dft", "energy_above_hull_meV_per_atom": 47, "magnetic_order": "none"}, "notes_on_the_results": {"notes": ["The plasma frequency is 2.79 eV along a, 2.64 along c and 2.37 along b, with a root mean square of 2.61. On their own k-mesh, these sums have 0.87 states per eV and atom at the Fermi level.", "The resistivity times λ is 16.1 × 10⁻¹⁶ Ω m² along a, 18.6 along b and 19.9 along c, with a harmonic mean of 18.0."]}, "run_times": {"this_property": ["r²SCAN single point with band energies, 13 runs (12 atoms, 243 k-points): from 9 s (bands at 77 k-points) to 53 s (bands at 589 k-points) on 16 vCPUs, summing to 5.5 min.", "BoltzTraP2, band interpolation and Boltzmann transport, 4 runs (12 atoms): from 4 s (8 bands, 77 irreducible k-points) to 8 s (9 bands, 1,178 irreducible k-points) on 4 vCPUs (AMD EPYC), summing to 22 s.", "BoltzTraP2, band interpolation and Boltzmann transport (12 atoms, 9 bands, 3,306 irreducible k-points): 54 s on 32 vCPUs (AMD EPYC).", "Together these used 2.0 vCPU-hours."]}}